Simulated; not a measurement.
{"formula": "Mn4AsP3", "space_group": "Pmm2", "property": "orbital make-up of the electronic states", "method": {"name": "r²SCAN, with Löwdin's projections of the states", "program": "our DFT code", "known_error": "In our tests on 61 crystals, our DFT code and VASP agreed within 0.05 eV on a centre and 1 point on a share nine times in ten, but another choice of orbitals often changes a share by 10 to 60% of itself, and typically moves a centre by 0.1 eV, or by 0.3 for an early metal's d and 0.7 for a metal's p."}, "notes": ["Our DFT code projects the states on free atoms' orbitals, made orthogonal by Löwdin's method, and our own script averages over energy, so counts and shares are approximate.", "A shell's centre is the mean energy of the middle 80% of its filled states, over all its element's atoms, and its marks are the means around their 10% and 90% points. Its count includes its share of the bonds, so a formally empty shell has one too.", "Energies are from the Fermi level, and states are counted down to −12 eV, or −17 for As 4s, As 4p and P 3p. A shell may have gaps between its marks, so its centre is a mean and needn't be a level. Weight in a distant band can pull a mark far out, and the centre too.", "Densities of states are of both spins, and are converged to about 5%, except beside narrow peaks and in dips. Those at the Fermi level are averaged over about 0.1 eV, so beside a steep edge they take in its tail.", "The rest of the states lies in shells that aren't named, such as most elements' outer s, or in no orbital, as between the atoms. Most metals' empty p shells aren't projected on, so their neighbours' counts and shares take in part of that weight.", "The remaining notes are on the crystal's structure and ground state.", "r²SCAN can give a metal moments that are too large, or that the real one lacks, and can choose the wrong order.", "r²SCAN's large moments on Mn made several metals' volumes over 5% too large in our tests."], "structure": {"cell": {"a": 3.517, "b": 5.656, "c": 6.032}, "sites": [["Mn", "2g", 0, 0.2543, 0], ["Mn", "2h", 0.5, 0.2576, 0.4797], ["As", "1a", 0, 0, 0.6544], ["P", "1b", 0, 0.5, 0.3262], ["P", "1c", 0.5, 0, 0.1547], ["P", "1d", 0.5, 0.5, 0.8209]], "relaxed_in": "r²SCAN", "starting_structure": "a calculated one from the Materials Project"}, "values": {"filled_shells": {"Mn 3d": {"electrons_per_atom": 5.6, "centre_eV": -3.28, "lower_mark_eV": -5.2, "upper_mark_eV": -1.1}, "As 4s": {"electrons_per_atom": 1.7, "centre_eV": -11.86, "lower_mark_eV": -13.2, "upper_mark_eV": -7.4}, "As 4p": {"electrons_per_atom": 3.8, "centre_eV": -4.1, "lower_mark_eV": -6.4, "upper_mark_eV": -1.6}, "P 3p": {"electrons_per_atom": 4.0, "centre_eV": -4.05, "lower_mark_eV": -6.3, "upper_mark_eV": -1.3}}, "states_at_the_fermi_level_per_eV_per_atom": 0.44, "mean_states_per_eV_per_atom_in_ranges_from_the_fermi_level": {"−1.5 to 0 eV": 0.43, "−0.3 to 0 eV": 0.44, "0 to 0.3 eV": 0.41, "0 to 1.5 eV": 0.7}, "shares_at_the_fermi_level_percent": {"Mn 3d": 62, "P 3p": 17, "As 4p": 8, "As 4s": 1, "the rest": 11}, "states_at_the_fermi_level_per_eV_per_atom_of_its_element": {"Mn 3d": 0.54, "As 4s": 0.036, "As 4p": 0.29, "P 3p": 0.2}}, "ground_state": {"method": "r²SCAN", "program": "our DFT code", "energy_above_hull_meV_per_atom": 28, "magnetic_order": "antiferromagnetic"}, "notes_on_the_results": {"notes": ["Within 1.5 eV of the Fermi level the density of states, per eV and atom and averaged over about 0.1 eV, is highest (0.98) at +1.45 eV. Within 1.5 eV of the Fermi level it is lowest (0.27) at −0.50 eV.", "The remaining notes are on the crystal's structure and ground state.", "The crystal's relaxation began in space group Pm with 8 atoms in the primitive cell, and ended within 0.03 Å of the higher symmetry of space group Pmm2.", "Another structure of this formula, one from the Materials Project in space group Pmm2 too but with its atoms arranged differently, lies 12 meV per atom below the crystal."]}, "run_times": {"this_property": ["Our DFT code, r²SCAN single point with density of states (16 atoms, 250 k-points, 1,216-point k-mesh for the density of states, spin-polarised): 4.9 min on 16 vCPUs (AMD EPYC)."]}}